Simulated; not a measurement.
{"subject": "Segregation of W in place of Ir to the Σ3 (111)[1-10] symmetric tilt boundary of IrAl (CsCl type)", "series": ["Guests in place of Ir at the Σ3 (111)[1-10] symmetric tilt boundary of IrAl (CsCl type), in which the guest changes", "W in place of Ir at the grain boundaries of IrAl (CsCl type), in which the boundary changes"], "method": "Plane-wave PAW r²SCAN, at a cutoff of 570 eV, with no spin–orbit coupling, zero-point energy or entropy. The periodic cell has 128 sites and one guest for every 0.62 nm² of the boundary, 8.5 Å from its images. Its size is fixed, and its second boundary, whose atoms are held, is 14.5 Å away. The learned potential PET-MAD proposed forms at the boundary from 24 starts. r²SCAN relaxed 2 of those forms, mostly the likeliest to be lowest. The perfect crystal, in a cell of 128 sites, was searched likewise. Throughout, the perfect crystal included, the guest replaces one Ir atom. It may prefer another sort of site, which isn't compared here. A guest beside a vacancy wasn't tried, and a large one may lie lower there. Relaxations ran to 0.015 eV/Å, looser than the program's default, on 6 k-points with a Gaussian smearing of 0.25 eV. Each energy is a single point on 32 k-points, at a smearing of 0.15 eV, with a search for lower electronic states, extrapolated to no smearing. In those the program solves a few k-points and interpolates to the rest, which isn't its default, and the search's trials take a coarser mesh. The other cells' meshes are about as dense. The other methods are such single points on r²SCAN's lowest structures, scaled to their own volume of IrAl: PBEsol (330 eV, lengths × 0.9984) and RPBE (330 eV, lengths × 1.0128). Neighbours are an element's atoms up to 1.25 times as far as its nearest. A segregation energy is a form's energy less that of the guest's lowest form in the perfect crystal, so a negative one means that the boundary binds it. The perfect crystal's lowest form was also relaxed in r²SCAN in a cell of 432 sites. That changes its lowest energy by -0.12 eV in r²SCAN, and the segregation energies count from there. PBEsol and RPBE take r²SCAN's change. Whether the guest would dissolve or precipitate isn't tested.", "known_errors": "In our tests on 6 cases in conducting compounds, twice the area moved the lowest segregation energy by 0.03 eV on average (3% of the mean size, and at most 0.05 eV), and the change in the work of separation by 0.02 eV on average (2% of the mean size, and at most 0.03 eV). Harder searches on other potentials found a form over 0.05 eV lower, in the bulk or at the boundary, in 1 of 20 random cases, and on the faces in 1 of 20. The wider cells were of NiAl, RuAl and TiN, the searches were in those, ZrN and TaN, and neither had a silicide or an antisite. Perfect IrAl is barely stable against vacancies, and in r²SCAN slightly unstable. ", "lab_check": "Too few measurements could be compared to pass or fail our segregation energies in conducting compounds. Against the only one, a loosely measured free energy in NiAl, r²SCAN bound the guest too strongly, by 438% of the measured size.", "clean_boundary": {"method": "r²SCAN", "crystal": "CsCl type", "sigma": 3, "disorientation_deg": 60.0, "energy_J_m2": 1.556, "excess_volume_A": 0.63, "work_of_separation_J_m2": 3.53, "roomiest_hole_radius_A": 2.11, "roomiest_hole_radius_in_the_bulk_A": 1.67, "repeat_in_coincidence_cells": 1, "found_by": "A search of 949 trials on interatomic potentials, ranked by the learned PET-MAD, varied the grains' slide, the boundary's number of atoms and its repeat, at the crystal's composition. r²SCAN relaxed the lowest candidates, and this is the lowest of those that ended soundly, or the simplest that ties with it."}, "in_the_perfect_crystal": [{"form": "in place of Ir", "r²SCAN": {"site_without_the_guest": {"neighbours": "8 Al at a mean 2.59 Å and 6 Ir at a mean 2.99 Å", "Voronoi_volume_A3": 13.4}, "guest_to_neighbours_A": {"Al": [2.57, 2.57, 2.57, 2.57, 2.57, 2.57, 2.57, 2.57], "Ir": [3.04, 3.04, 3.04, 3.04, 3.05, 3.05]}, "guest_Voronoi_volume_A3": 13.3, "largest_move_of_the_host_A": 0.05, "guest_Bader_charge_e": -2.23, "guest_Hirshfeld_moment_muB": 0.0}, "PBEsol": {"guest_Hirshfeld_moment_muB": 0.0}, "RPBE": {"guest_Hirshfeld_moment_muB": 0.0}}], "at_the_boundary": [{"form": "in place of Ir, 1.3 Å from the plane (the roomiest site)", "such_places_per_nm2": 12.88, "r²SCAN": {"site_without_the_guest": {"neighbours": "7 Al at a mean 2.62 Å and 4 Ir at a mean 2.87 Å", "Voronoi_volume_A3": 14.3}, "guest_to_neighbours_A": {"Ir": [2.41, 3.01], "Al": [2.62, 2.62, 2.63, 2.65, 2.81, 2.82, 2.82]}, "guest_Voronoi_volume_A3": 15.2, "largest_move_of_the_host_A": 0.11, "guest_Bader_charge_e": -1.21, "guest_Hirshfeld_moment_muB": 0.0, "segregation_energy_eV": 0.49}, "PBEsol": {"guest_Hirshfeld_moment_muB": 0.0}, "RPBE": {"guest_Hirshfeld_moment_muB": 0.0}}, {"form": "in place of Ir, 3.0 Å from the plane (the tightest site)", "such_places_per_nm2": 12.88, "r²SCAN": {"site_without_the_guest": {"neighbours": "8 Al at a mean 2.65 Å and 6 Ir at a mean 2.97 Å", "Voronoi_volume_A3": 13.9}, "guest_to_neighbours_A": {"Al": [2.65, 2.65, 2.65, 2.7, 2.7, 2.7, 2.76, 2.84], "Ir": [2.81, 2.81, 2.81, 3.12, 3.12, 3.12]}, "guest_Voronoi_volume_A3": 14.5, "largest_move_of_the_host_A": 0.15, "guest_Bader_charge_e": -0.58, "guest_Hirshfeld_moment_muB": 1.2, "segregation_energy_eV": 0.59}}], "lowest_form": {"segregation_energy_eV": {"r²SCAN": 0.49, "PBEsol": 0.43, "RPBE": 0.38}, "agreement": "The methods agree on the sign. In r²SCAN, PBEsol and RPBE the guest prefers the bulk. They span 0.11 eV, or 22% of the largest."}, "cohesion": {"method": "The cell is parted at the weakest cut that was found for the clean boundary (others may be as weak) by 13 Å of vacuum, with a dipole correction, and relaxed. The change in the work of separation is the guest's energy on the faces less that in its lowest form at the boundary (Rice and Wang's measure), so a positive one strengthens it and a negative one embrittles it. This is ideal brittle parting, with no plasticity, and it matters only as far as the guest gathers there. r²SCAN relaxed 2 of the potential's forms on the faces.", "lab_check": "Too few measurements could be compared to pass or fail our changes to cohesion in conducting compounds. r²SCAN had the right sign for 0 of 2 guests that mechanical tests find to strengthen NiAl's boundaries, or for 2 of 2 with the guest left where the cut finds it. No other compound was checked.", "doubts": ["Some of these results are doubtful; see the notes after them."], "with_the_guest_in_its_lowest_form_on_or_just_under_either_face": {"form": "in place of Ir, 1.1 Å beneath the outermost plane of a face that ends in Ir", "r²SCAN": {"site_without_the_guest": {"neighbours": "7 Al at a mean 2.59 Å and 6 Ir at a mean 2.94 Å", "Voronoi_volume_A3": 14.7}, "guest_off_that_site_A": 0.48, "guest_to_neighbours_A": {"Ir": [2.46, 2.46, 2.46], "Al": [2.7, 2.7, 2.7, 2.84, 2.85, 2.85, 2.94]}, "guest_Voronoi_volume_A3": 15.9, "largest_move_of_the_host_A": 0.23, "guest_Bader_charge_e": 0.72, "guest_Hirshfeld_moment_muB": 0.0, "change_in_work_function_eV": -0.01, "segregation_energy_eV": -0.69}, "PBEsol": {"guest_Hirshfeld_moment_muB": 0.0}, "RPBE": {"guest_Hirshfeld_moment_muB": 0.0}, "change_in_work_of_separation_eV_per_guest": {"r²SCAN": -1.18, "PBEsol": -1.19, "RPBE": -1.12}, "at_this_coverage": {"r²SCAN": {"J_m2": -0.3, "percent_of_the_clean_work": -8.6}}, "agreement": "The methods agree on the sign. In r²SCAN, PBEsol and RPBE it lowers the work of separation of the boundary. They span 0.07 eV, or 6% of the largest."}, "with_the_guest_left_where_that_cut_finds_it": {"form": "in place of Ir, in the outermost plane of a face that ends in Ir", "r²SCAN": {"site_without_the_guest": {"neighbours": "4 Al at a mean 2.48 Å and 3 Ir at a mean 2.90 Å"}, "guest_to_neighbours_A": {"Al": [2.59, 2.67, 2.67, 2.67], "Ir": [2.83, 2.83, 2.83]}, "largest_move_of_the_host_A": 0.13, "guest_Bader_charge_e": -0.28, "guest_Hirshfeld_moment_muB": 2.31, "change_in_work_function_eV": -0.21, "segregation_energy_eV": 0.64}, "PBEsol": {"guest_Hirshfeld_moment_muB": 1.91}, "RPBE": {"guest_Hirshfeld_moment_muB": 2.14}, "change_in_work_of_separation_eV_per_guest": {"r²SCAN": 0.15, "PBEsol": 0.49, "RPBE": 0.48}, "at_this_coverage": {"r²SCAN": {"J_m2": 0.04, "percent_of_the_clean_work": 1.1}}, "agreement": "The methods agree on the sign. In r²SCAN, PBEsol and RPBE it raises the work of this parting, which isn't the easiest. They span 0.34 eV, or 69% of the largest."}, "notes_on_the_results": {"doubts": ["So its faces are metastable, and the value of a guest that disturbs them is unsure by up to about 0.3 eV."]}}, "structure": {"about": "The lowest form at the boundary, relaxed in r²SCAN, in Å, from the guest outwards. The boundary is normal to z.", "cell": [[8.467, 0.0, 0.0], [4.234, 7.333, 0.0], [0.0, 0.0, 28.918]], "atoms": "W 0.00 0.00 0.00; Ir 0.01 0.00 2.41; Al -2.16 1.25 -0.82; Al 0.00 -2.49 -0.82; Al 2.16 1.25 -0.82; Al 0.00 0.00 -2.65; Al -2.20 -1.27 1.21; Al 0.01 2.55 1.20; Al 2.21 -1.27 1.20; Ir -2.10 -1.21 -1.78; Ir 2.10 -1.21 -1.79; Ir 0.00 2.43 -1.79; Al -2.11 1.23 3.11; Al 0.01 -2.44 3.11; Al 2.12 1.23 3.11; Ir -2.11 -3.66 -0.12; Ir -4.23 0.00 -0.12; Ir 0.00 -2.44 -3.50; Ir -2.12 1.22 -3.50; Ir 2.12 1.22 -3.50; Ir -2.09 -1.21 4.14; Ir 0.01 2.43 4.14; Ir 2.11 -1.21 4.14; Ir -4.23 0.01 2.48; Ir -2.11 -3.67 2.48; Al -4.23 -2.44 -0.83; Al -2.12 -1.22 -4.32; Al 2.12 -1.22 -4.32; Al 0.00 2.45 -4.32; Al -2.13 -3.65 -2.62; Al -4.23 -0.02 -2.62; Al 0.01 0.00 4.98; Al 4.24 2.45 1.19; Ir 4.24 2.45 -1.82; Ir 0.00 0.00 -5.22; Al -4.23 -2.44 3.16; Ir -4.23 -2.44 -3.51; Ir -2.11 1.22 5.84; Ir 0.01 -2.44 5.84; Ir 2.12 1.22 5.84; Ir 4.24 2.45 4.14; Al -4.23 0.00 4.96; Al -2.11 -3.66 4.96; Al 4.24 2.45 -4.33; Al -2.12 1.22 -6.07; Al 0.00 -2.44 -6.07; Al 2.12 1.22 -6.07; Ir 4.24 0.01 -5.22; Ir 2.12 3.67 -5.22; Al -2.11 -1.22 6.67; Al 0.00 2.45 6.66; Al 2.12 -1.22 6.66; Ir -6.35 -3.66 -0.12; Ir -2.12 -1.22 -6.92; Ir 2.12 -1.22 -6.92; Ir 0.00 2.45 -6.92; Ir 0.00 0.00 7.56; Ir -4.23 -2.44 5.83; Ir -6.35 -3.67 2.48; Al -6.33 -3.65 -2.62; Al -4.23 -2.44 -6.07; Al 0.00 0.00 -7.81; Al 4.24 2.45 6.66; Ir 4.24 2.45 -6.92; Ir -4.23 0.00 7.55; Ir -2.11 -3.66 7.55; Al -2.11 1.22 8.40; Al 0.00 -2.44 8.40; Al 2.12 1.22 8.40; Al -6.34 -3.66 4.96; Al -4.23 0.00 -7.80; Al -2.12 -3.67 -7.80; Ir 0.00 -2.44 -8.63; Ir -2.12 1.22 -8.63; Ir 2.12 1.22 -8.63; Ir 6.35 3.67 -5.21; Ir -2.11 -1.22 9.26; Ir 0.00 2.45 9.26; Ir 2.12 -1.22 9.26; Al -4.23 -2.44 8.40; Al -2.12 -1.22 -9.51; Al 2.12 -1.22 -9.51; Al 0.00 2.44 -9.51; Ir -4.23 -2.44 -8.63; Al 0.00 0.00 10.14; Ir 0.00 0.00 -10.32; Ir 4.24 2.45 9.26; Ir -6.35 -3.66 7.55; Al 4.23 2.44 -9.51; Al -6.35 -3.67 -7.80; Al -4.23 0.00 10.14; Al -2.11 -3.67 10.14; Ir 4.23 0.00 -10.32; Ir 2.12 3.67 -10.32; Ir -2.11 1.22 10.97; Ir 0.00 -2.44 10.97; Ir 2.12 1.22 10.97; Al 2.12 1.22 -11.33; Al 0.00 -2.44 -11.33; Al -2.12 1.22 -11.33; Ir -4.23 -2.44 10.97; Al -2.12 -1.22 11.84; Al 0.00 2.44 11.84; Al 2.12 -1.22 11.84; Ir 0.00 2.44 -12.00; Ir -2.12 -1.22 -12.00; Ir 2.12 -1.22 -12.00; Al -4.23 -2.44 -11.33; Al -6.35 -3.67 10.14; Ir 0.00 0.00 12.66; Ir -6.35 -3.67 -10.32; Al 4.24 2.44 11.84; Ir 4.23 2.44 -12.00; Al 0.00 0.00 -13.29; Ir -4.23 0.00 12.66; Ir 2.12 3.67 12.66; Al 2.12 1.22 13.67; Al 0.00 -2.44 13.67; Al -2.12 1.22 13.67; Al -2.12 3.67 -13.29; Al 2.12 3.67 -13.29; Al -4.23 0.00 -13.29; Al -4.23 -2.44 13.67; Ir 0.00 2.44 14.34; Ir -2.12 -1.22 14.34; Ir 2.12 -1.22 14.34; Ir -6.35 -3.67 12.66; Ir 4.23 2.44 14.34"}, "run_times": ["relaxations with the learned potential PET-MAD, which propose the guest's sites, 3 runs (128 atoms): 45 to 98 s each on 16 vCPUs (Intel Xeon).", "r²SCAN relaxation, 7 runs (128 atoms): 139 to 939 s each on 8 vCPUs (AMD EPYC, Intel Xeon).", "r²SCAN single point, with a search for lower electronic states, in the DFT code, 2 runs (128 atoms): 34 to 38 s each on one H200.", "r²SCAN single point, with a search for lower electronic states, in the DFT code, 3 runs (128 atoms): 253 to 811 s each on 16 vCPUs (AMD EPYC, Intel Xeon).", "PBEsol stresses of the perfect crystal, for its lattice, in the DFT code (2 atoms): 8 s on 16 vCPUs (AMD EPYC).", "PBEsol single point, with a search for lower electronic states, in the DFT code (128 atoms): 90 s on 16 vCPUs (AMD EPYC).", "PBEsol single point, with a search for lower electronic states, in the DFT code, 2 runs (128 atoms): 16 to 23 s each on one H200.", "RPBE stresses of the perfect crystal, for its lattice, in the DFT code (2 atoms): 8 s on 16 vCPUs (AMD EPYC).", "RPBE single point, with a search for lower electronic states, in the DFT code (128 atoms): 205 s on 16 vCPUs (Intel Xeon).", "RPBE single point, with a search for lower electronic states, in the DFT code, 2 runs (128 atoms): 22 to 29 s each on one H200.", "r²SCAN single point, with a search for lower electronic states, in the DFT code, in which at least one calculation stopped for want of memory (128 atoms): 912 s on 16 vCPUs (Intel Xeon).", "r²SCAN single point, with a search for lower electronic states, in the DFT code, 9 runs (128 to 432 atoms): 42 to 100 s each on one H100.", "r²SCAN relaxation, 6 runs (128 to 432 atoms): 13 to 29 s each on one H100.", "PBEsol single point, with a search for lower electronic states, in the DFT code, 4 runs (128 atoms): 19 to 25 s each on one H100.", "RPBE single point, with a search for lower electronic states, in the DFT code, 4 runs (128 atoms): 17 to 29 s each on one H100.", "r²SCAN relaxation (128 atoms): 1,579 s on 16 vCPUs (Intel Xeon)."]}